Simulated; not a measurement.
{"formula": "Na3NdSc2Te6", "space_group": "C2/m", "property": "point defect", "of": {"defect": "Zr on Nd's site"}, "method": {"name": "r²SCAN+rVV10 supercell at one k-point, searched from several starting structures in PBEsol, corrected for its size, and set against HSE06's band edges", "program": "VASP 6.6.1, with our DFT code for the band edges and the permittivity, and pydefect 0.10.1 for the correction"}, "notes": ["Charges from +1 to −1 were calculated, in a supercell of 48 atoms whose images lie 11.7 Å apart. There, at one mean-value k-point, away from Γ, VASP relaxed ten defect structures with PBEsol, and then, with r²SCAN+rVV10, the best at each charge that the defect held. A relaxation stops, often at its first step in the second functional, once it is predicted to gain under 4 meV more in the first or 8 meV in the second, and that gain is counted. One that runs out of steps may have up to 50 meV left. The size correction (after Kumagai and Oba) uses a static permittivity of 10.4 to 19.8 by axis.", "Where Zr has a partly filled d or f shell, its levels are less sure, since r²SCAN misplaces such a shell.", "The remaining notes are on the crystal's structure and ground state.", "Nd is calculated as trivalent, with its 4f electrons held in the core, so their moment and levels are left out. Its PAW file is pslibrary's, regenerated with an added f projector that was set by agreement with VASP.", "Without spin–orbit coupling, a narrow gap in r²SCAN+rVV10 of a compound of Sb, Te, Hg or Tl can be too wide as well as too narrow.", "With spin–orbit coupling a gap in r²SCAN+rVV10 is usually too narrow, so it needn't be nearer the real one than the gap without.", "The ground state's values with spin–orbit coupling are our DFT code's without it, plus the changes that VASP finds in r²SCAN, since our DFT code can't add it with our PAW files that hold 4f electrons in the core."], "caution": "Some of these results are doubtful; see the notes after them.", "structure": {"cell": {"a": 7.481, "b": 12.965, "c": 7.824, "beta": 108.7}, "sites": [["Na", "2a", 0, 0, 0], ["Na", "4g", 0, 0.3402, 0], ["Nd", "2d", 0, 0.5, 0.5], ["Sc", "4h", 0, 0.1679, 0.5], ["Te", "4i", 0.2237, 0, 0.7283], ["Te", "8j", 0.2468, 0.1761, 0.2702]], "relaxed_in": "r²SCAN+rVV10", "starting_structure": "a calculated one from the Alexandria database"}, "values": {"host_band_gap_eV": 1.52, "stable_charges": [1, 0, -1], "transition_levels": [{"charges": "+1/0", "above_valence_band_eV": 1.01, "below_conduction_band_eV": 0.5}, {"charges": "0/-1", "above_valence_band_eV": 1.39, "below_conduction_band_eV": 0.13}], "formation_energy_with_fermi_level_at_valence_band_top_eV": {"+1": -0.93, "0": 0.09, "-1": 1.48}, "formation_energy_with_fermi_level_in_mid_gap_eV": -0.17, "growth_for_these_energies": {"favours_the_defect": "most", "chemical_potentials_from_elements_at_0_K_eV": {"Zr": -0.84, "Nd": -2.7}, "in_equilibrium_with": ["the phases into which the crystal would decompose, in its place", "solid NaNdTe₂ (structure by analogy)", "solid ZrTe from the Materials Project", "solid Na₂ZrTe₃ (structure by analogy)"]}, "unpaired_electrons_outside_4f_shells": {"+1": 0, "0": 1, "-1": 2}, "capture_of_a_carrier": {"charge_before": 0, "captures": "hole", "zero_phonon_line_eV": 1.01, "relaxation_energy_eV": 0.21, "mean_phonon_energy_meV": 21, "huang_rhys_factor": 9.8, "classical_barrier_to_nonradiative_capture_eV": 0.8, "emission_peak_if_radiative_eV": 0.81, "emission_width_at_300_K_eV": 0.25}}, "ground_state": {"method": "r²SCAN+rVV10", "program": "our DFT code", "energy_above_hull_meV_per_atom": 12, "magnetic_order_without_4f_moments": "none"}, "notes_on_the_results": {"notes": ["Aligned by the mean electrostatic potential, HSE06's valence-band top lies 0.20 eV below r²SCAN+rVV10's, and its conduction-band bottom 0.22 eV above r²SCAN+rVV10's, whose gap is 1.10 eV with the supercell's settings. These values leave out spin–orbit coupling, which narrows the ground state's gap by 0.28 eV. The 4f electrons of Nd are held in the core, so any band edge, level or trapping that they would bring is left out. Unless it is said below, a deep level stays put while those edges move, so its depth changes by that edge's shift.", "At a charge of +1, it has 6 Te at 2.94 Å, where Nd had 6 Te at 3.14 Å. At a charge of 0, with one unpaired electron and 60% of the atoms' spin on one Zr, it has 6 Te at 2.99 Å, where Nd had 6 Te at 3.14 Å. At a charge of −1, with two unpaired electrons and 47% of the atoms' spin on one Zr, it has 6 Te at 3.01 Å, where Nd had 6 Te at 3.14 Å.", "These energies put the crystal 12 meV per atom above its competing phases of other formulas, which is within the functional's error, so it is taken as level with them, which narrows the chemical potentials' range or fixes them.", "At a charge of 0 the defect can capture a hole from the valence-band top, which frees 1.01 eV. The atoms then move, by 1.7 amu^½ Å in mass-weighted distance, and give 0.21 eV to phonons, so the emission peaks at 0.81 eV. Of that relaxation, 0.12 eV is the correction for the cell's size, mostly for the ions' polarisation beyond it. The motion and its forces are only those within the cell. By the forces that set off that motion, the phonons' mean energy is 21 meV, and so the Huang–Rhys factor is 9.8. That makes the band 0.15 eV wide at half its height in the cold, and 0.25 eV at 300 K. The two states' parabolas cross 0.80 eV up, which is the classical barrier to capture without light. Any error in HSE06's gap passes into these energies. Stiff modes rule the phonons' mean energy, so the Huang–Rhys factor is a lower bound. In our tests in GaN, this method's emission peaks were 0.15 to 0.9 eV too low.", "With the Fermi level less than 0.93 eV above the valence-band top, or less than 0.04 eV below the conduction-band bottom, its energy is below zero, so it would form until it had pushed the Fermi level back.", "The level (0/−1) lies inside r²SCAN's own conduction band, and would leave the gap if it moved with that edge to HSE06's. Each charge's spin was chosen at a k-point that splits degenerate levels, and in PBEsol unless another came close there, so a higher one may be the true one. Only the nearest neighbours are listed, so longer bonds may be left out.", "The remaining notes are on the crystal's structure and ground state.", "The ground state's band edges weren't searched for again with spin–orbit coupling, so its gap with that may be too wide."], "on_the_method": {"known_error": "Twenty donors' levels were 0.15 eV from measured ones on average, but the seven deeper than 0.1 eV were 0.4 off and the worst 1.4; formation energies were 0.5 eV off for Schottky and Frenkel pairs, nearly all in halides, and a like calculation of neutral oxygen vacancies was 0.8 eV off."}}, "run_times": {"this_property": ["Our DFT code, r²SCAN single point, 2 runs (12 atoms): 13 s (3×3×3 k-mesh) and 31 s (108 k-points) on 4 vCPUs (Intel Xeon).", "Our DFT code, r²SCAN single point with band energies (12 atoms, 3×3×3 k-mesh, bands at 69 k-points): 12 s on 16 vCPUs (Intel Xeon).", "Our DFT code, r²SCAN single point with band energies, 3 runs (12 atoms): from 18 s (3×3×3 k-mesh, bands at 15 k-points) to 25 s (3×3×3 k-mesh, bands at 32 k-points) on 4 vCPUs (Intel Xeon), summing to 62 s.", "Our DFT code, HSE06 single point with band energies (12 atoms, 45 k-points, bands at 4 k-points): 3.9 min on 16 vCPUs (Intel Xeon).", "Our DFT code, r²SCAN DFPT Γ-point phonons, permittivity and Born charges with their ground state (12 atoms, 45 k-points, 96-point k-mesh for the field's response in a reduced basis): 13 min on 16 vCPUs (AMD EPYC).", "Our DFT code, r²SCAN DFPT permittivity and Born charges with their ground state (12 atoms, 180 k-points, 640-point k-mesh for the field's response in a reduced basis): 23 min on 16 vCPUs (Intel Xeon).", "pydefect, finite-size charge corrections, 17 runs: 2 to 5 s each on 4 vCPUs, summing to 41 s.", "Its runs, timed or not, include those on the perfect crystal, and any on an element, but not those behind its hull of competing phases."]}}